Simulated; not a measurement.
{"formula": "MgZn2BeO4", "space_group": "I-42m", "property": "surface energy and band edges", "of": {"face": "(1 0 2)", "termination": "O, with MgZn2BeO2 at 0.17 Å beneath it as cut"}, "method": {"name": "r²SCAN on a slab, with HSE06 for the band edges that are marked so", "program": "dft", "known_error": "In our tests on ten faces, ionisation energies were on average 0.4 eV off in HSE06 and 0.8 in r²SCAN, and up to 1.1 and 1.7 too low (MgO), and seven faces' affinities 0.3 and 0.4 eV off on average, and up to 0.9 and 1.2; the surface energy is untested."}, "notes": ["The cut breaks 7.4 Zn–O (1.96 Å), 3.7 Be–O (1.67 Å) and 3.7 Mg–O (1.98 Å) bonds per nm², for the two new faces together.", "The slab is bare and stoichiometric. A learned potential (PET-OMat) chose its cut and starting positions, from which r²SCAN relaxed it, with its middle held. A reconstruction may have been missed.", "The remaining notes are on the crystal's structure and ground state.", "The gap in r²SCAN is typically 20 to 30% too narrow, by our tests."], "structure": {"cell": {"a": 4.387, "c": 8.591}, "sites": [["Mg", "2a", 0, 0, 0], ["Zn", "4d", 0, 0.5, 0.25], ["Be", "2b", 0, 0, 0.5], ["O", "8i", 0.2212, 0.2212, 0.3888]], "relaxed_in": "r²SCAN", "starting_structure": "a calculated one from the Alexandria database", "slab": {"atoms": 88, "thickness_A": 16.9, "surface_cell": {"a": 4.39, "b": 12.28, "gamma": 90.0}}}, "values": {"surface_energy_J_per_m2": 1.27, "ionisation_energy_eV": 6.14, "electron_affinity_eV": 3.36, "ionisation_energy_hse06_eV": 6.94, "electron_affinity_hse06_eV": 2.95, "gap_at_face_eV": 2.77, "tensile_surface_stress_averaged_over_directions_N_per_m": -0.7, "outer_atoms_move_out_from_slab_middle_A": {"O": -0.04}}, "ground_state": {"method": "r²SCAN", "program": "dft", "energy_above_hull_meV_per_atom": 76, "magnetic_order": "none"}, "run_times": {"this_property": ["The learned potential PET-OMat, first guess at the structure, which DFT may not use (8 atoms): 7 s on 4 vCPUs (Intel Xeon).", "The learned potential PET-OMat, screening and relaxations of candidate slabs, 3 runs (at most 128 atoms): from 68 s (1 face) to 6.3 min (12 faces) on 16 vCPUs (AMD EPYC), summing to 8.9 min.", "r²SCAN relaxation in a fixed cell, 2 runs (cell with vacuum): 46 s (32 atoms, 16 k-points, 4 steps) and 63 s (56 atoms, 8 k-points, 5 steps) on 4 vCPUs (Intel Xeon 6975P-C).", "r²SCAN single point, 4 runs: from 6 s (8 atoms, 128 k-points) to 42 s (56 atoms, 10 k-points, cell with vacuum) on 4 vCPUs, summing to 73 s.", "r²SCAN relaxation in a fixed cell, 4 runs (cell with vacuum): from 25 s (48 atoms, 16 k-points, 5 steps) to 92 s (80 atoms, 8 k-points, 8 steps) on 16 vCPUs (Intel Xeon), summing to 3.2 min.", "r²SCAN single point, 5 runs (cell with vacuum): from 17 s (48 atoms, 16 k-points) to 48 s (80 atoms, 15 k-points) on 16 vCPUs, summing to 2.1 min.", "r²SCAN single point, 4 runs: from 32 s (16 atoms, 105 k-points) to 46 s (48 atoms, 6 k-points, cell with vacuum) on 4 vCPUs (Intel Xeon), summing to 2.5 min.", "r²SCAN single point with band energies, 3 runs (cell with vacuum): from 42 s (48 atoms, 16 k-points, bands at 24 k-points) to 3.4 min (88 atoms, 10 k-points, bands at 21 k-points) on 16 vCPUs (Intel Xeon), summing to 5.9 min.", "r²SCAN single point with band energies, 2 runs (8 atoms, bands at 1 k-point): 7 s (75 k-points) and 8 s (147 k-points) on 4 vCPUs (Intel Xeon).", "HSE06 single point with band energies (8 atoms, 147 k-points, bands at 1 k-point): 31 s on 16 vCPUs (Intel Xeon).", "HSE06 single point, 3 runs (cell with vacuum): from 45 s (32 atoms, 9 k-points) to 1.8 min (48 atoms, 6 k-points) on 16 vCPUs (Intel Xeon), summing to 3.8 min.", "Together these used 6.9 vCPU-hours.", "These runs were for 3 cuts of its faces together."]}}